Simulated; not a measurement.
{"property": "capture of carriers at a defect's level", "host": "α-Al₂O₃", "formula": "Al2O3", "space_group": "R-3c", "defect": "Zr on a site of Al next to an interstitial H", "symbol": "Zr_Al–H_i", "level": "(0/-1)", "series": ["Capture at the levels of Zr_Al–H_i in α-Al₂O₃", "Capture at the (0/-1) level of Zr_Al in α-Al₂O₃, alone and with a neighbouring defect", "Capture at the (0/-1) level of H_i in α-Al₂O₃, alone and with a neighbouring defect"], "method": "Every value is calculated by DFT, and not measured, in our plane-wave PAW DFT code. Each is under its method's name: the screened hybrid HSE06; DD-r²SCAN, which is r²SCAN with a share of 1/ε∞ = 0.322 of unscreened exact exchange; the middle-range hybrid HISS; or plain r²SCAN, whose gap is too narrow. The cell has 190 sites, on r²SCAN's lattice, with one mean-value k-point and smooth cutoffs centred on 510 eV (HSE06 and HISS) and 540 eV (DD-r²SCAN and r²SCAN). Each charge's start came from a search of many sites, shapes and spins in r²SCAN and HSE06, on an earlier build. HSE06 relaxed those starts. To find two states that a downhill path joins, one charge's structure is then given the other charge and relaxed. Each method relaxed both states at those spins, and followed each along the line through the minima, with closed shells kept unpolarised. Lower electronic states were searched for at both minima's structures, and not at the other points. The points take a looser SCF tolerance than the default, which moved a test's energy by under 0.2 meV. Where the carrier leaves its orbital on the defect, the difference of the two curves is extended as a straight line. Levels have Kumagai and Oba's correction (Phys. Rev. B 89, 195205), and count from that method's own band edges. The ions beyond the cell are added, as a second vibration that a point charge displaces, to the relaxation energies, Huang–Rhys factors, light, barriers and cross-sections. Cross-sections follow Alkauskas, Yan and Van de Walle (Phys. Rev. B 90, 075202), on each method's anharmonic curves. All take HSE06's electron–phonon coupling with the bands within 26 meV of the edge, uncorrected for the cell's charge, and a point charge's Sommerfeld factor at HSE06's harmonic mean mass. That analysis is by our own code. There is no spin–orbit coupling, dispersion term, vibrational entropy or narrowing of the gap by vibrations.", "lab_check": {"result": "This kind missed most of the marks that were set before it was compared with measurements. Only its levels passed. The figures are HSE06's, mostly for Si, Ge and GaN, and no gate oxide or silicon nitride was checked.", "levels": "Passed in HSE06 and DD-r²SCAN, and missed in the other two. 55 of 57 were found, and missed by 0.13 eV on average (10% of the gap), and by up to 0.67. DD-r²SCAN's missed by 0.13, HISS's by 0.18 and r²SCAN's by 0.28. Differences within a host missed by 0.14 eV, which is 90% of their mean size, though those over 0.2 eV had the right sign in 93% of pairs. The only three in oxides (Ga₂O₃ and ZnO) were all about 0.4 eV too shallow (34 to 71% of their depth). HSE06's gaps of GaN and AlN are 8% too narrow, and the other hybrids' 5 to 16% too wide. Oxides' gaps may be further off.", "relaxation_energies": "Missed. 20 were too large by 0.17 eV on average (53% of the measured mean), as an offset and not a factor, and the other hybrids' were larger still. In GaN about 0.07 eV of that comes from how the measured ones are defined. Changes within a host were good to 28%, and those over 0.1 eV had the right sign in 96% of pairs. Ten phonon energies were 37% too low, largely as they leave out the ions beyond the cell.", "light": "Missed. All 16 energies were too low, by 0.45 eV on average (17%; DD-r²SCAN's missed by 12% and HISS's by 11%) and by up to 1.3 in ZnO, though changes over 0.2 eV within a host all had the right sign. Ten widths in GaN were within 11% on average, but their order was unreliable.", "cross_sections": "Missed badly. 30 of 44 got a value. The 16 that release under three times their relaxation energy were off by a median factor of 10, and by up to 10⁵. The other 14 were off by a median factor of about 6,000, and by up to 10¹⁰ or more, nearly all too low, as were all 7 at attractive centres.", "barriers": "Missed. The cross-sections' own had a value for only 11, which missed by 0.02 eV on average, or as much as their size. Of the 16 classical barriers on the curves, 8 were under 0.1 eV, and the rest were 0.12 to 2.3 eV. So a high barrier or a small cross-section here doesn't show that the real capture is slow."}, "known_error": "A random sample, of 69 levels of 25 defects, was repeated in HSE06 in a cell about twice as large, at one k-point. In gaps over 2 eV the levels moved by 0.3% of the gap on average, the relaxation energies by 1.5% of their mean and the barriers by 5% of theirs. In narrower gaps those were 1.3%, 7% and 27%, the last mostly in a few cases. Cross-sections typically moved under twofold, but at worst by over 10⁵ (in Ge). By the later, fuller set of those repeats, about one in nine distances between the minima, and one in seven Huang–Rhys factors, moved by 10% or more. Searching 26 crossings in all coordinates changed their barriers by about 20% of their mean, and lowered 5 by over 0.1 eV. In a small cell, VASP's HSE06 repeated 172 sums of the two relaxation energies to 0.3% of their mean in the wider gaps, and to 0.5% in the narrower. In one more it ended in another electronic state, and was 55% higher. A barrier that rests on an extended curve is rough. Searching 61 defects again, with three times the random moves, found a lower state at 7 of their 183 stable charges (4%).", "definitions": "Q is the mass-weighted distance along the straight line from the higher charge's minimum (x = 0) to the lower's (x = 1). A charge's relaxation energy is its energy at the other's structure above its own minimum. Its phonon energy is from the cell's curvature along Q about that minimum, and its Huang–Rhys factor counts the phonons in its relaxation. A barrier on the curves is the least classical energy at which the two states meet, with the carrier at its band's edge. Tunnelling or a crossing off the line can make a real activation energy far lower, and a repulsive centre's field adds to it. Marcus's is (released − λ)²/4λ, for the mean relaxation energy λ, where the two are within twofold. A capture is inverted if it releases more than the final charge's relaxation energy. Light's energies are vertical ones, between the level and that band's edge. They're given where they lie in the gap and both charges keep the carrier on the defect, and don't show that it glows. A width is at half height, for a Gaussian. It takes one vibration along the line for all those in the cell, and so is narrower than they would give wherever soft and stiff ones both take part. A cross-section is for direct capture by many phonons alone, into one final structure, and is the coefficient over √(3kT/m), with the density-of-states mass. It leaves out capture through excited or hydrogen-like states, other vibrations, Auger capture and light, so a real one can be far larger. The carrier is taken to be in its band, though many oxides trap holes by themselves. A host's atom between the sites, with an empty site beside it, has sometimes just swung aside by about 1 Å, with its bonds whole. A small v is a vacancy.", "band_gap_eV": {"HSE06": 8.11, "DD-r²SCAN": 10.15, "HISS": 9.45, "r²SCAN": 7.15}, "level_above_valence_band_eV": {"HSE06": 6.97, "DD-r²SCAN": 8.0, "HISS": 7.59, "r²SCAN": 6.24}, "distance_between_the_minima_u½Å": {"HSE06": 1.02, "DD-r²SCAN": 1.05, "HISS": 1.05, "r²SCAN": 1.01}, "longest_move_of_an_atom_Å": {"HSE06": 0.08, "DD-r²SCAN": 0.09, "HISS": 0.09, "r²SCAN": 0.08}, "part_of_each_relaxation_energy_from_ions_beyond_the_cell_eV": 0.39, "states": [{"charge": 0, "net_spin_μB": 0, "structure_in_HSE06": "One H lies between the sites, with 1 Zr at 1.73 Å, 1 Al at 1.80 Å and 3 O at 2.09 Å. One Zr lies on a 6-fold site of Al, with 1 H at 1.73 Å and 6 O at 2.02 to 2.18 Å. Those two atoms are 1.73 Å apart.", "relaxation_energy_eV": {"HSE06": 1.1, "DD-r²SCAN": 1.16, "HISS": 1.16, "r²SCAN": 1.08}, "phonon_energy_meV": {"HSE06": 76, "DD-r²SCAN": 77, "HISS": 76, "r²SCAN": 76}, "Huang_Rhys_factor": {"HSE06": 13.0, "DD-r²SCAN": 14.0, "HISS": 14.0, "r²SCAN": 13.0}}, {"charge": -1, "net_spin_μB": 1, "structure_in_HSE06": "One H lies between the sites, with 1 Al at 1.69 Å and 1 Zr at 1.77 Å. One Zr lies on a 6-fold site of Al, with 1 H at 1.77 Å and 6 O at 2.07 to 2.22 Å. Those two atoms are 1.77 Å apart.", "relaxation_energy_eV": {"HSE06": 1.11, "DD-r²SCAN": 1.17, "HISS": 1.17, "r²SCAN": 1.09}, "phonon_energy_meV": {"HSE06": 76, "DD-r²SCAN": 76, "HISS": 76, "r²SCAN": 75}, "Huang_Rhys_factor": {"HSE06": 13.0, "DD-r²SCAN": 14.0, "HISS": 14.0, "r²SCAN": 13.0}}], "electron_capture": {"reaction": "Zr_Al–H_i(0) + e⁻ → Zr_Al–H_i(-1)", "centre": "neutral", "energy_released_eV": {"HSE06": 1.14, "DD-r²SCAN": 2.15, "HISS": 1.85, "r²SCAN": 0.91}, "barrier_on_the_curves_eV": {"HSE06": 0.0, "r²SCAN": 0.01}, "Marcus's_barrier_eV": {"HSE06": 0.0, "DD-r²SCAN": 0.21, "HISS": 0.1, "r²SCAN": 0.01}, "emitted_light_eV": {"DD-r²SCAN": 0.99, "HISS": 0.69}, "its_width_at_0_K_eV": {"DD-r²SCAN": 0.75}, "absorbed_light_that_frees_the_carrier_eV": {"HSE06": 2.25, "DD-r²SCAN": 3.31, "HISS": 3.01, "r²SCAN": 1.99}, "doubts_on_the_cross_section": "The coupling along the line is very weak, as it is where symmetry forbids it, so other vibrations, or a band just past the edge, may carry the capture.", "direct_multiphonon_cross_section_at_300_K_cm²": {"HSE06": 1e-17, "DD-r²SCAN": 4.1e-19, "HISS": 2.2e-18, "r²SCAN": 8.1e-18}, "its_range_among_the_hybrids_in_decades": 1.4, "in_HSE06": {"coupling_eV_per_u½Å": 0.0031, "coupling_taken_at": "Zr_Al–H_i(-1)", "Sommerfeld_factor_at_300_K": 1.0, "coefficient_at_300_K_cm³_per_s": 2e-10, "cross_section_cm²": {"150 K": 1.5e-17, "450 K": 8e-18}, "its_activation_energy_near_300_K_eV": -0.02}}, "hole_capture": {"reaction": "Zr_Al–H_i(-1) + h⁺ → Zr_Al–H_i(0)", "centre": "attractive", "energy_released_eV": {"HSE06": 6.97, "DD-r²SCAN": 8.0, "HISS": 7.59, "r²SCAN": 6.24}, "barrier_on_the_curves_eV": {"HSE06": "over 2.5", "DD-r²SCAN": "over 2.5", "HISS": "over 2.5", "r²SCAN": "over 2.5"}, "Marcus's_barrier_eV": {"HSE06": "over 2.5", "DD-r²SCAN": "over 2.5", "HISS": "over 2.5", "r²SCAN": "over 2.5"}, "emitted_light_eV": {"HSE06": 5.87, "DD-r²SCAN": 6.84, "HISS": 6.43, "r²SCAN": 5.16}, "its_width_at_0_K_eV": {"HSE06": 0.73, "DD-r²SCAN": 0.74, "HISS": 0.74, "r²SCAN": 0.72}, "absorbed_light_that_frees_the_carrier_eV": {"HSE06": 8.08, "DD-r²SCAN": 9.16, "HISS": 8.76}, "doubts_on_the_cross_section": "In HSE06 the capture releases over three times its relaxation energy, where one vibration gives far too little, and other routes usually take over. The coupling is that of one of several orbitals of nearly the same energy, so the carrier's own may differ. An attractive centre often captures much faster through its hydrogen-like states.", "direct_multiphonon_cross_section_at_300_K_cm²": {"HSE06": "under 1e-24", "DD-r²SCAN": "under 1e-24", "HISS": "under 1e-24", "r²SCAN": "under 1e-24"}, "in_HSE06": {"coupling_eV_per_u½Å": 0.0055, "coupling_taken_at": "Zr_Al–H_i(0)", "Sommerfeld_factor_at_300_K": 15.0}}, "agreement_between_methods": {"the_level_lies": {"in the gap's upper half": "HSE06, DD-r²SCAN, HISS and r²SCAN"}, "the_lower_barrier_on_the_curves_is": {"the electron's": "HSE06, DD-r²SCAN, HISS and r²SCAN"}, "the_electron's_capture_is": {"inverted": "HSE06, DD-r²SCAN and HISS", "not inverted": "r²SCAN"}, "the_hole's_capture_is": {"inverted": "HSE06, DD-r²SCAN, HISS and r²SCAN"}, "range_of_λ_among_the_hybrids_as_percent_of_its_mean": 5}, "atoms_in_HSE06": {"orbital_that_takes_the_carrier": "By Löwdin's projections at x = 0.5 and one k-point, which can make like atoms differ, it has 83% on Zr1 (mostly d), and 0% on the half of the atoms that is furthest from the defect.", "bonds_and_near_distances_that_change_most_Å_from_0_to_-1": ["Al1–H1 1.797 → 1.685", "O1–Zr1 2.018 → 2.108", "Al1–O10 2.048 → 2.112", "O2–Zr1 2.018 → 2.082", "O3–Al2 1.929 → 1.869", "Al1–O11 2.049 → 2.107"], "columns": "atom | place at x = 0, in Å from the defect's middle | move to x = 1, in Å | moments at x = 0 and 1, in μB | Bader charges likewise", "nearest_atoms": ["H1 | 0.00 0.00 -0.86 | -0.03 0.02 -0.03 | 0.00 0.01 | -0.54 -0.62", "Zr1 | 0.00 0.00 0.86 | 0.02 0.01 0.01 | 0.00 0.68 | 2.53 2.06", "Al1 | 0.00 0.00 -2.66 | 0.00 0.00 0.08 | 0.00 0.00 | 2.58 2.58", "O1 | -1.91 0.11 0.22 | -0.07 0.02 -0.01 | 0.00 0.04 | -1.61 -1.67", "O2 | 0.86 -1.71 0.22 | 0.01 -0.05 -0.04 | 0.00 0.03 | -1.61 -1.66", "O3 | 1.05 1.60 0.22 | 0.06 0.04 -0.04 | 0.00 0.04 | -1.61 -1.66", "O4 | 1.76 -0.11 -1.99 | 0.03 0.00 -0.01 | 0.00 0.00 | -1.72 -1.73", "O5 | -0.97 -1.47 -1.99 | -0.01 -0.03 -0.01 | 0.00 0.00 | -1.72 -1.73", "O6 | -0.79 1.58 -1.99 | -0.02 0.03 -0.02 | 0.00 0.00 | -1.72 -1.73", "O7 | -0.73 -1.34 2.43 | -0.02 -0.01 0.03 | 0.00 0.01 | -1.65 -1.67", "O8 | 1.52 0.04 2.43 | 0.03 0.00 0.05 | 0.00 0.02 | -1.66 -1.68", "O9 | -0.80 1.30 2.43 | -0.02 0.00 0.03 | 0.00 0.01 | -1.65 -1.67", "Al2 | 2.42 1.41 -1.12 | 0.00 0.01 0.00 | 0.00 0.00 | 2.59 2.59", "O10 | 0.72 -1.27 -4.10 | 0.00 -0.01 0.00 | 0.00 0.00 | -1.72 -1.72", "O11 | 0.73 1.26 -4.10 | 0.00 0.00 0.00 | 0.00 0.00 | -1.72 -1.72"]}, "curves_in_HSE06": {"columns": "x | Q in u½Å | the cell's energy in eV above its own minimum, of Zr_Al–H_i(0) | of Zr_Al–H_i(-1). Brackets mark a point that the curve leaves out, as one charge's electrons are changing their state there or before it, and a dash one that wasn't obtained.", "points": ["-1.87 | -1.90 | 2.606 | –", "-1.38 | -1.41 | 1.405 | –", "-0.91 | -0.93 | 0.605 | (2.225)", "-0.44 | -0.45 | 0.143 | 1.485", "0.00 | 0.00 | 0.000 | 0.711", "0.25 | 0.25 | 0.045 | 0.400", "0.50 | 0.51 | 0.179 | 0.177", "0.75 | 0.76 | 0.400 | 0.044", "1.00 | 1.02 | 0.708 | 0.000", "1.44 | 1.47 | 1.467 | 0.140", "1.92 | 1.96 | 2.579 | 0.600", "2.40 | 2.45 | 4.029 | 1.401", "2.91 | 2.97 | 5.888 | 2.602"]}, "host_crystal": {"primitive_cell_Å": ["-4.7596 0.0000 0.0000", "2.3798 -4.1219 0.0000", "-2.3798 1.3740 4.3321"], "supercell_matrix": [[-2, -3, -1], [0, 2, -1], [3, 0, -1]], "nearest_image_Å": 12.7, "means_over_directions_in_r²SCAN": {"optical_permittivity": 3.1, "static_permittivity": 10.1, "mean_longitudinal_optical_phonon_meV": 108}, "masses_of_one_band_and_valley_in_HSE06": {"electron": {"density_of_states": 0.38, "harmonic_mean": 0.38}, "hole": {"density_of_states": 2.1, "harmonic_mean": 0.9}}}, "run_times": ["HSE06 relaxation and search for lower electronic states in our DFT code, 3 runs (191 atoms): 17 to 57 s each on one H100.", "HSE06 in our DFT code: both charges' relaxations, the points of both curves, and the searches for lower electronic states (191 atoms): 195 s on one H100.", "HSE06 relaxation of the perfect supercell, and band edges in the primitive cell, in our DFT code (190 atoms): 22 s on one H200.", "HSE06 electron–phonon couplings with the band edges in our DFT code (191 atoms): 124 s on one H100.", "DD-r²SCAN in our DFT code: both charges' relaxations, the points of both curves, and the searches for lower electronic states (191 atoms): 291 s on one H100.", "DD-r²SCAN relaxation of the perfect supercell, and band edges in the primitive cell, in our DFT code (190 atoms): 14 s on one H200.", "HISS in our DFT code: both charges' relaxations, the points of both curves, and the searches for lower electronic states (191 atoms): 260 s on one H100.", "HISS relaxation of the perfect supercell, and band edges in the primitive cell, in our DFT code (190 atoms): 28 s on one H200.", "r²SCAN in our DFT code: both charges' relaxations, the points of both curves, and the searches for lower electronic states (191 atoms): 867 s on 32 vCPUs (AMD EPYC 9755).", "r²SCAN relaxation of the perfect supercell, and band edges in the primitive cell, in our DFT code (190 atoms): 12 s on 32 vCPUs (AMD EPYC)."]}